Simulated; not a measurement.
{"property": "adsorption energy", "adsorbate": "Ru(EtCp)2", "adsorbate_name": "bis(ethylcyclopentadienyl)ruthenium", "adsorbate_formula": "C14H18Ru", "surface": "bare amorphous InGaZnO₄", "series": ["Adsorption of compounds of Ru on bare amorphous InGaZnO₄, changing the ligands"], "definition": "The energy of the slab with one adsorbate, less those of the relaxed clean slab and the free adsorbate, so that a negative one means binding. It has no zero-point, thermal or spin–orbit term.", "method": "Plane-wave PAW DFT, with a dipole correction and Gaussian smearing of 0.01 eV, extrapolated to none. r²SCAN+rVV10 relaxed the slabs at a cutoff of 570 eV with the Γ point. rev-vdW-DF2, RPBE-D3, HSE06-D3 and ωB97M-V are self-consistent single points on those structures, at 510 eV (570 for ωB97M-V). D3 is the dftd3 library's, with zero damping for RPBE and Becke–Johnson damping for HSE06. The free adsorbate is in a box, at Γ, relaxed from a conformer that the learned potential OrbMol chose. The DFT code's cutoffs are the middle of a smooth edge, and its single points have its search for lower electronic states. The slab's runs have no spin, and that with the adsorbate was tested for a magnetic state.", "slab": "The slab was cut from a glass that the learned potential PET-MAD-S 1.6 quenched from the melt, and that r²SCAN+rVV10 relaxed to zero stress. Its lower part is held, and carries three split water molecules. That potential placed the water, and annealed the slab, and r²SCAN+rVV10 then chose among several forms. Its cell has 51 O, 12 Zn, 12 In, 12 Ga and 6 H, and one adsorbate on one side, which is 0.86 per nm².", "search": "The learned potential PET-MAD with D3 and another learned potential proposed poses from 240 starts and 48 further moves. DFT took a few steps in 14 trials, and went on to relax 4. The search was for the whole molecule, and didn't look for its reactions, whose products may lie much lower. A further search with PET-MAD, from 80 more starts, let the molecule's ligands slip on its metal, and DFT's trials include its best whole poses. Starts were put in contact, so a barrier may lie between the gas and a structure here.", "known_errors": "Against 25 measured energies of small molecules on bare MgO, TiO₂ and ZnO, r²SCAN+rVV10 passed our check. It missed them by 0.12 eV on average (20% of their mean), always binding too strongly, and changes between like cases by 0.08 eV (23%). The other methods' errors in the energies were 9% in rev-vdW-DF2, 17% in RPBE-D3, 24% in HSE06-D3 and 19% in ωB97M-V. None of those adsorbates had Ru, so this case counts as unchecked. In 76 adsorptions of molecules on silicon and, less often, its oxide and nitride, mostly weak ones, the mean differences from our values corrected to CCSD(T) were 8% (0.05 eV) for r²SCAN+rVV10, 10% for rev-vdW-DF2, 12% for ωB97M-V, 15% for RPBE-D3 and 17% for HSE06-D3. In 70 random cases, two searches that were at least as thorough as this one differed by over 0.05 eV in five (by up to 1.2 eV, or about 50%), and in a sixth only one of them found a minimum with the molecule whole. So a lower structure is missed in a few per cent or more. In 25 cases, 1.3 to 2 times the area moved the energy by 0.02 eV on average (1%), and 0.19 at most. In 27 cases on nine crystalline faces, a slab half as thick again moved it by 0.01 eV on average (1%) and 0.08 at most, but on rutile TiO₂(110) the thickness moved it by up to 0.3 eV (12%). ", "notes": ["This is one patch of 1.2 nm² of one glass, whose sites differ from each other and from other patches'.", "Relaxed again without the slab, the molecule ended 0.01 eV below its first form in r²SCAN+rVV10, and the energies count from that lower one, which needn't be the lower in the other functionals."], "adsorption_energy_eV": {"r²SCAN+rVV10": -1.76, "rev-vdW-DF2": -1.5, "RPBE-D3": -1.65, "HSE06-D3": -1.83, "ωB97M-V": -1.75}, "agreement": "The 5 functionals agree on the sign. They span 0.33 eV, or 19% of r²SCAN+rVV10's value.", "in_r²SCAN+rVV10": {"geometry": {"about": "A bond here is a distance within 0.4 Å of the sum of two covalent radii, or 0.3 Å with H.", "binding": "Its Ru is bonded to 1 Zn of the surface. Within the slab 1 Zn–O bond opened.", "bonds_to_the_surface": {"adsorbate Ru (which had bonds to 10 C) to surface Zn (which had bonds to 3 O)": {"ang": [2.52], "bond_index_ICOBI": [0.25]}}, "height_of_its_lowest_C_over_the_outermost_O_ang": 0.38, "its_most_changed_bonds_free_and_adsorbed_ang": {"Ru–C": [[2.179, 2.234], [2.18, 2.223], [2.179, 2.213], [2.178, 2.208]], "C–C": [[1.428, 1.442], [1.433, 1.424], [1.433, 1.426], [1.428, 1.435]], "C–H": [[1.079, 1.092], [1.079, 1.086], [1.079, 1.083], [1.091, 1.092]]}, "largest_move_in_the_slab_but_for_H_ang": {"Zn": 1.47}, "shortest_distance_to_its_periodic_images_ang": 4.81}, "parts_of_the_energy_eV": {"straining_the_slab": 1.52, "straining_the_adsorbate": 0.27, "between_its_periodic_images_without_the_slab": -0.02, "joining_the_two_in_those_shapes": -3.53}, "rVV10's_term_within_the_whole_eV": -0.63, "bader_charges_e": {"net_on_the_adsorbate's_atoms": 0.37, "at_its_closest_bonds_before_and_after": {"adsorbate Ru (which had bonds to 10 C)": [0.66, 0.61], "surface Zn (which had bonds to 3 O)": [1.28, 1.11]}}, "dipole_of_the_free_adsorbate_debye": 0.42, "shift_of_the_vacuum_level_on_adsorption_eV": -1.94, "other_relaxed_structures": [{"binding": "1 of its C is bonded to 1 Zn of the surface.", "closest_bonds": ["adsorbate C (which had bonds to 2 C, 1 H and 1 Ru) to surface Zn (which had bonds to 3 O), 2.29 Å"], "energy_from_the_same_zero_eV": -1.68}, {"binding": "Its Ru is bonded to 1 Zn of the surface; 1 of its C is bonded to 1 Zn of the surface. Within the slab 1 Zn–O bond opened.", "closest_bonds": ["adsorbate Ru (which had bonds to 10 C) to surface Zn (which had bonds to 3 O), 2.53 Å", "adsorbate C (which had bonds to 2 C, 1 H and 1 Ru) to surface Zn (which had bonds to 3 O), 2.36 Å"], "energy_from_the_same_zero_eV": -1.62}], "structure": {"about": "In Å, from the slab's nearest atom, with z along the outward normal.", "cell_ang": [[10.829, 0.0, 0.0], [0.318, 10.751, 0.0], [0.0, 0.0, 35.0]], "adsorbate": ["Ru -3.13 -3.27 1.57", "C -1.03 -2.78 1.07", "C -1.14 -3.02 2.47", "C -0.79 -2.07 3.57", "C -1.07 -0.60 3.24", "C -1.60 -4.37 2.64", "C -1.75 -4.97 1.36", "C -1.39 -3.99 0.38", "H -0.74 -1.84 0.61", "H -1.31 -2.37 4.48", "H 0.28 -2.19 3.78", "H -0.57 -0.29 2.32", "H -0.73 0.04 4.05", "H -2.14 -0.44 3.10", "H -1.80 -4.85 3.59", "H -2.09 -5.98 1.15", "H -1.24 -4.20 -0.68", "C -5.27 -3.72 1.30", "C -4.95 -3.71 2.69", "C -5.13 -4.83 3.66", "C -5.04 -6.22 3.04", "C -4.48 -2.39 3.00", "C -4.53 -1.59 1.82", "C -5.03 -2.41 0.77", "H -5.64 -4.57 0.75", "H -4.39 -4.73 4.46", "H -6.11 -4.71 4.14", "H -4.10 -6.36 2.51", "H -5.83 -6.38 2.30", "H -5.14 -6.99 3.80", "H -4.15 -2.06 3.97", "H -4.26 -0.55 1.73", "H -5.31 -2.06 -0.22"], "nearest_atoms_of_the_slab": ["O 0.00 0.00 0.00", "O -0.77 -5.19 -2.59", "Zn -3.13 -3.02 -0.94", "O -4.83 -0.91 -2.41", "O -4.17 -6.65 -0.37", "O -7.45 -0.55 -0.93", "O -4.42 -3.87 -2.07", "O -1.15 -7.73 -0.80", "Zn 1.03 -4.27 -2.40", "O -2.11 -1.79 -1.93", "Zn 0.12 -6.61 -1.57", "In 1.43 -0.79 -1.21", "Ga -4.58 -5.67 -1.86", "O 0.73 -2.41 -2.25", "Ga -2.98 -7.69 -1.28", "Ga -6.68 -0.52 -2.54", "Ga -0.58 1.21 -1.17", "Ga -3.11 -0.31 -2.41", "In -4.98 -2.64 -3.72", "O 1.82 -5.88 -1.62", "O -7.03 -2.11 -3.49", "In -0.79 -1.95 -3.66", "Ga -1.43 -5.39 -4.26", "O -3.27 -6.71 -2.82"]}}, "orbital_levels_from_the_vacuum_eV": {"about": "A thin slab's edges differ from a thick crystal's, and may be those of either face. An empty level within 1.2 eV of the vacuum is left out.", "r²SCAN+rVV10": {"clean_slab_over_the_whole_zone": {"highest_filled": -7.22, "lowest_empty": -5.28}, "free_adsorbate": {"highest_filled": -4.69}, "with_the_adsorbate_on_the_mesh": {"highest_filled": -5.2, "lowest_empty": -3.35, "shares_of_those_on_the_adsorbate": [0.97, 0.02]}}, "HSE06": {"clean_slab_over_the_whole_zone": {"highest_filled": -8.01, "lowest_empty": -4.99}, "free_adsorbate": {"highest_filled": -5.47}, "with_the_adsorbate_on_the_mesh": {"highest_filled": -5.98, "lowest_empty": -3.08, "shares_of_those_on_the_adsorbate": [0.97, 0.02]}}}, "runs_below": "They are those on the slab with its adsorbate, and any that ran out of memory. The references' had like inputs, and are left out with their warnings. The first steps were stopped after six on purpose, which the DFT code can call a failure.", "run_times": ["run in the DFT code that needed more memory, 5 runs: 72 to 754 s each on 8 vCPUs (AMD EPYC, Intel Xeon).", "relaxations with a learned potential, and not DFT (126 atoms): 53 s on one shared H100.", "search for poses with the learned potential PET-MAD-S 1.6.0 and D3, 2 runs (126 atoms): 1,759 to 1,888 s each on 16 vCPUs (AMD EPYC).", "r²SCAN+rVV10 first steps from several poses in the DFT code, 4 runs (126 atoms): 277 to 876 s each on 8 vCPUs (AMD EPYC, Intel Xeon).", "r²SCAN+rVV10 relaxation, 4 runs (126 atoms): 71 to 874 s each on 8 vCPUs (Intel Xeon).", "r²SCAN+rVV10 single point, 2 runs (126 atoms): 237 to 389 s each on 8 vCPUs (AMD EPYC, Intel Xeon).", "r²SCAN+rVV10 single point (126 atoms): 134 s on 16 vCPUs (Intel Xeon).", "rev-vdW-DF2 and RPBE single points (126 atoms): 52 s on 8 vCPUs (Intel Xeon).", "HSE06 single point (126 atoms): 367 s on 8 vCPUs (AMD EPYC).", "ωB97M-V single point (126 atoms): 920 s on 16 vCPUs (AMD EPYC)."]}